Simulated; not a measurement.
{"formula": "TiV2O4", "space_group": "Fd-3m", "property": "surface energy and band edges", "of": {"face": "(1 1 1)", "termination": "half a plane of V, with 4 O at 1.21 Å beneath it as cut"}, "method": {"name": "r²SCAN+U (U = 1.4 eV on Ti and 1 eV on V) on a slab, with HSE06 for the band edges that are marked so", "program": "dft", "known_error": "Magnets with a gap are untested, and on ten faces of other crystals ionisation energies were on average 0.8 eV too low in r²SCAN and 0.4 eV off in HSE06, and up to 1.7 and 1.1 too low. No slab in those tests had a U."}, "notes": ["The slab was started in the crystal's magnetic order, and no other was tried at the face.", "The band edges are the crystal's own, and leave out the face's states in the gap.", "The moments are sizes, for each element's outermost atoms, however deep those lie. Each is within a sphere whose radius is about 0.4 of its atom's shortest bond, so a change in that bond at the face changes the value by that alone.", "The cut leaves half of one plane on each side, and a face that ends in a whole plane can have very different values.", "The cut breaks 28.6 V–O (2.12 to 2.14 Å) bonds per nm², for the two new faces together.", "With a U, the d or f electrons at a face may have several states, and no other was sought.", "The slab is bare and stoichiometric. A learned potential (PET-OMat) chose its cut and starting positions, from which r²SCAN+U relaxed it, with its middle held. A reconstruction may have been missed.", "The remaining notes are on the crystal's structure and ground state.", "In our tests on oxides, the gap in r²SCAN with a U missed measured ones by 0.5 eV on average, and was about as often too wide as too narrow.", "r²SCAN+U can choose the wrong magnetic order, or give one to a crystal that really has none."], "caution": "Some of these results are doubtful; see the notes after them.", "values": {"surface_energy_J_per_m2": 2.04, "ionisation_energy_eV": 3.19, "electron_affinity_eV": 1.87, "ionisation_energy_hse06_eV": 3.39, "electron_affinity_hse06_eV": 1.32, "gap_at_face_eV": 0.76, "empty_surface_states_below_conduction_bottom_eV": 0.56, "tensile_surface_stress_averaged_over_directions_N_per_m": 0.5, "outer_atoms_move_out_from_slab_middle_A": {"V": {"least": -0.6, "greatest": -0.38}}, "moment_within_spheres_of_topmost_atoms_μB": {"V": 1.84}, "their_moment_within_spheres_in_the_crystal_μB": {"V": 2.13}}, "structure": {"origin_choice": 2, "cell": {"a": 8.521}, "sites": [["Ti", "8a", 0.125, 0.125, 0.125], ["V", "16d", 0.5, 0.5, 0.5], ["O", "32e", 0.2502, 0.2502, 0.2502]], "relaxed_in": "r²SCAN+U (U = 1.4 eV on Ti and 1 eV on V)", "starting_structure": "a calculated one from the Open Quantum Materials Database", "slab": {"atoms": 140, "thickness_A": 24.6, "surface_cell": {"a": 6.01, "b": 10.46, "gamma": 90.0}}}, "ground_state": {"method": "r²SCAN+U", "program": "dft", "energy_above_hull_meV_per_atom": 0, "magnetic_order": "antiferromagnetic"}, "notes_on_the_results": {"notes": ["Relaxing moves V atoms by up to 1.3 Å, so the values are of a face that has rearranged, and may no longer end as it was cut.", "Another cut of this face, which the learned potential puts about as low or lower, wasn't calculated to the end or failed a check.", "The remaining notes are on the crystal's structure and ground state.", "In its magnetic order, a distortion strains the crystal by up to 0.4% and shifts atoms by up to 0.03 Å, which is averaged out in the structure that is given."]}, "run_times": {"this_property": ["The learned potential PET-OMat, first guess at the structure, which DFT may not use (28 atoms): 9 s on 4 vCPUs (AMD EPYC).", "The learned potential PET-OMat, screening and relaxations of candidate slabs, 4 runs: from 3.0 min (at most 96 atoms, 1 face) to 9.2 min (at most 200 atoms, 3 faces) on 16 vCPUs (AMD EPYC), summing to 21 min.", "r²SCAN+U single point, 29 runs (spin-polarised): from 19 s (28 atoms, 100 k-points) to 14 min (140 atoms, 15 k-points, cell with vacuum) on 16 vCPUs (AMD EPYC), summing to 2.3 h.", "r²SCAN+U single point, 3 runs (28 atoms, spin-polarised): from 36 s (48 k-points) to 64 s (40 k-points) on 4 vCPUs (AMD EPYC), summing to 2.4 min.", "r²SCAN+U single point, 4 runs (spin-polarised, cell with vacuum): from 7.3 min (168 atoms, 9 k-points) to 2.2 h (140 atoms, 54 k-points) on 32 vCPUs, summing to 3.2 h.", "r²SCAN+U relaxation in a fixed cell, 9 runs (spin-polarised, cell with vacuum): from 1.7 min (56 atoms, 9 k-points, 6 steps) to 8.2 min (84 atoms, 16 k-points, 7 steps) on 16 vCPUs (AMD EPYC), summing to 40 min.", "r²SCAN+U relaxation in a fixed cell, 5 runs (spin-polarised, cell with vacuum): from 6.5 min (140 atoms, 12 k-points, 3 steps) to 10 min (168 atoms, 6 k-points, 7 steps) on 32 vCPUs (AMD EPYC), summing to 42 min.", "r²SCAN+U single point with band energies (168 atoms, 9 k-points, bands at 14 k-points, spin-polarised, cell with vacuum): 12 min on 32 vCPUs (AMD EPYC).", "r²SCAN+U single point with band energies (28 atoms, 32 k-points, bands at 1 k-point, spin-polarised): 29 s on 4 vCPUs (AMD EPYC).", "r²SCAN+U single point with band energies, 6 runs (spin-polarised, cell with vacuum): from 5.0 min (84 atoms, 16 k-points, bands at 20 k-points) to 21 min (168 atoms, 9 k-points, bands at 14 k-points) on 16 vCPUs (AMD EPYC), summing to 85 min.", "HSE06 single point (28 atoms, 32 k-points, spin-polarised): 75 s on 16 vCPUs (AMD EPYC).", "HSE06 single point, with its SCF unconverged (112 atoms, 4 k-points, spin-polarised, cell with vacuum): 45 min on 32 vCPUs (Intel Xeon).", "HSE06 single point, 5 runs (spin-polarised, cell with vacuum): from 1.8 h (84 atoms, 6 k-points) to 5.8 h (112 atoms, 4 k-points) on 32 vCPUs, summing to 16 h.", "HSE06 single point, 2 runs (56 atoms, spin-polarised, cell with vacuum): 38 min (4 k-points) and 94 min (9 k-points) on 16 vCPUs (AMD EPYC).", "Together these used 770 vCPU-hours.", "These runs were for 7 cuts of its faces together."]}}